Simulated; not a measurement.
{"formula": "DyB2C2", "space_group": "P4/mbm", "property": "surface energy and work function", "of": {"face": "(1 0 0)", "terminations": ["Dy, with B at 0.73 Å beneath it as cut", "B, with C at 0.14 Å beneath it as cut"]}, "method": {"name": "r²SCAN on a slab", "program": "our DFT code", "known_error": "In our r²SCAN tests, work functions were 0.2 eV too low on average and up to 0.7 (37 faces of 16 crystals), and five elements' mean surface energies within 21% of measurement; compounds' are untested."}, "notes": ["The surface stress is rough: in our test on one face of a metal, it went from 0.8 to 1.9 N/m with the mesh and the thickness.", "The cut breaks 21.1 Dy–B (2.73 Å), 21.1 Dy–C (2.68 Å), 10.5 B–C (1.60 Å) and 5.3 B–B (2.06 Å) bonds per nm², for the two new faces together.", "The slab's two sides differ, so its energy and stress are their means, and any pair of numbers is in the order of the terminations.", "The slab is bare and stoichiometric. A learned potential (PET-OMat) chose its cut and starting positions, from which r²SCAN relaxed it, with its middle held. A reconstruction may have been missed, and no other thickness was tried.", "The remaining notes are on the crystal's structure and ground state.", "Dy is calculated as trivalent, with its 4f electrons held in the core, so their moment and levels are left out. Its PAW file is pslibrary's, regenerated with an added f projector that was set by agreement with VASP."], "structure": {"cell": {"a": 5.331, "c": 3.563}, "sites": [["Dy", "2a", 0, 0, 0], ["B", "4h", 0.1364, 0.6364, 0.5], ["C", "4h", 0.3378, 0.8378, 0.5]], "relaxed_in": "r²SCAN", "starting_structure": "a measured one from the Crystallography Open Database", "slab": {"atoms": 30, "thickness_A": 16.0, "surface_cell": {"a": 3.56, "b": 5.33, "gamma": 90.0}}}, "values": {"mean_surface_energy_J_per_m2": 2.48, "work_function_eV": [2.75, 5.86], "mean_tensile_surface_stress_averaged_over_directions_N_per_m": 0.1, "outer_atoms_move_out_from_slab_middle_A": [{"Dy": -0.18}, {"B": -0.23}]}, "ground_state": {"method": "r²SCAN", "program": "our DFT code", "energy_above_hull_meV_per_atom": 0, "magnetic_order_without_4f_moments": "none"}, "notes_on_the_results": {"notes": ["Another cut of this face gives 2.35 J/m²."]}, "run_times": {"this_property": ["The learned potential PET-OMat, first guess at the structure, which DFT may not use (10 atoms): 8 s on 4 vCPUs (AMD EPYC).", "The learned potential PET-OMat, screening and relaxations of candidate slabs, 3 runs (at most 112 atoms): from 89 s (1 face) to 5.3 min (12 faces) on 16 vCPUs (AMD EPYC), summing to 8.7 min.", "Our DFT code, r²SCAN relaxation in a fixed cell, 6 runs (cell with vacuum): from 21 s (30 atoms, 49 k-points, 5 steps) to 97 s (80 atoms, 24 k-points, 8 steps) on 16 vCPUs (AMD EPYC), summing to 5.3 min.", "Our DFT code, r²SCAN single point, 12 runs: from 9 s (10 atoms, 2,299 k-points) to 1.9 min (80 atoms, 54 k-points, cell with vacuum) on 16 vCPUs (AMD EPYC), summing to 7.6 min.", "Together these used 5.8 vCPU-hours.", "These runs were for 6 cuts of its faces together."]}}